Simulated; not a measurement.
{"series": "H that leaves one passivated site, to end in a nearby bond (at H109, a dangling bond on Ge, backed by two Ge and one Si) in a stack of SiO₂ on relaxed Si₀.₂₅Ge₀.₇₅(001), by the charge", "what_changes": "the charge", "about": "These values are gathered from the members' own records, and the series may have further members that aren't given here. A pair of members is compared in the methods that have both. The methods disagree on it if two put it in opposite orders, each by more than any stated margin, and it's otherwise too close to tell if one is within that margin. Signs are counted likewise. A percentage is null where the mean size is within the margin. Agreement between methods doesn't show that they're right.", "quantities": [{"quantity": "the barrier from the start, in eV", "methods_and_checks": [{"for": ["no added charge"], "about": "Plane-wave PAW DFT, with waves that fade out about a cutoff of 510 eV and end at 561, the one k-point (¼, ¼, ¼) and 0.01 eV of Gaussian smearing. A learned potential proposed each route, and r²SCAN and HSE06 each relaxed its ends and its elastic band, unless a member's note says otherwise. The other hybrids are single points on HSE06's path, and the other functionals on r²SCAN's. Each member has its own lowest route, so the partner atoms can differ, as well as what the series changes. A route has a start and an end. Each is this route's own local minimum, with the reactants or the products side by side, and their lowest form can lie well under it. Against 10 measured activation energies of H₂'s reaction with dangling bonds and of the H's loss, with zero-point terms, HSE06 was 0.35 eV off on average (16% of their size). That missed our marks, but beat predicting no change between like cases. The others' mean misses were: HISS 0.36 eV (17%), r²SCAN 0.39 eV (18%). At the Si and Ge of a channel, its barriers counted from H₂ in the gas were on average 0.33 eV too low (21%), and its energies to free an H atom 0.48 eV too high (18%). Some of the measured barriers count from H₂ dissolved in the oxide, which could move that first error by 0.1 eV (6%) either way. Those are all in Si, SiGe, SiC or SiO₂, and no other material's, passivant's or step's energy was checked. On SiO₂ on relaxed Si₀.₂₅Ge₀.₇₅(001): The alloy's order has two planes of pure Ge and two of half Ge in turn, which a trend with depth will follow."}, {"for": ["+1"], "about": "Plane-wave PAW DFT, with waves that fade out about a cutoff of 510 eV and end at 561, the one k-point (¼, ¼, ¼) and 0.01 eV of Gaussian smearing. A learned potential proposed each route, and r²SCAN and HSE06 each relaxed its ends and its elastic band, unless a member's note says otherwise. The other hybrids are single points on HSE06's path, and the other functionals on r²SCAN's. Each member has its own lowest route, so the partner atoms can differ, as well as what the series changes. A route has a start and an end. Each is this route's own local minimum, with the reactants or the products side by side, and their lowest form can lie well under it. Against 10 measured activation energies of H₂'s reaction with dangling bonds and of the H's loss, with zero-point terms, HSE06 was 0.35 eV off on average (16% of their size). That missed our marks, but beat predicting no change between like cases. The others' mean misses were: HISS 0.36 eV (17%), r²SCAN 0.39 eV (18%). At the Si and Ge of a channel, its barriers counted from H₂ in the gas were on average 0.33 eV too low (21%), and its energies to free an H atom 0.48 eV too high (18%). Some of the measured barriers count from H₂ dissolved in the oxide, which could move that first error by 0.1 eV (6%) either way. Those are all in Si, SiGe, SiC or SiO₂, and no other material's, passivant's or step's energy was checked. For SiO₂ on relaxed Si₀.₂₅Ge₀.₇₅(001), the HSE06 barrier for electrons from Si₀.₂₅Ge₀.₇₅ into amorphous SiO₂, as a mean over its interfaces, is 0.81 eV (26%) under one laboratory's measurement. On SiO₂ on relaxed Si₀.₂₅Ge₀.₇₅(001): The alloy's order has two planes of pure Ge and two of half Ge in turn, which a trend with depth will follow."}], "members": [{"member": "no added charge", "note": "It breaks Si2–Ge12 and Ge3–H213. It forms Si2–H213 and Ge12–H213. In HSE06 the path passes a well of at least 0.21 eV, so it is more than one step, and only one of its tops was climbed. In r²SCAN the path passes a well of at least 0.32 eV, so it is more than one step, and only one of its tops was climbed.", "HSE06": 2.12, "HISS": 2.39, "r²SCAN": 2.04, "RPBE": 1.78}, {"member": "+1", "note": "It breaks Si2–Ge12 and Ge3–H213. It forms Si2–H213 and Ge12–H213. In r²SCAN the path passes a well of at least 0.29 eV, so it is more than one step, and only one of its tops was climbed. The hybrids' values are single points on r²SCAN's path. In HSE06, HISS and r²SCAN throughout the step a carrier stays in the stack's own bands, or on atoms further from the site, so the reacting atoms have another charge than the cell's, and the energies have no correction.", "HSE06": 2.13, "HISS": 2.38, "r²SCAN": 2.05}], "agreement": {"margin": 0.05, "all methods": {"on_each_member's_sign": {"agree": 2, "disagree": 0}, "on_each_pair's_order": {"agree": 0, "disagree": 0, "too_close_to_tell": 1}}, "HISS against HSE06": {"on_each_member's_sign": {"agree": 2, "disagree": 0}, "on_each_pair's_order": {"agree": 0, "disagree": 0, "too_close_to_tell": 1}, "mean_difference": 0.26, "mean_absolute_difference_as_percent_of_the_mean_size": 12.2, "mean_absolute_difference_in_changes_between_members_as_percent_of_their_mean_size": null}, "r²SCAN against HSE06": {"on_each_member's_sign": {"agree": 2, "disagree": 0}, "on_each_pair's_order": {"agree": 0, "disagree": 0, "too_close_to_tell": 1}, "mean_difference": -0.08, "mean_absolute_difference_as_percent_of_the_mean_size": 3.8, "mean_absolute_difference_in_changes_between_members_as_percent_of_their_mean_size": null}}}, {"quantity": "the reverse barrier, in eV", "methods_and_checks": [{"for": ["no added charge"], "about": "Plane-wave PAW DFT, with waves that fade out about a cutoff of 510 eV and end at 561, the one k-point (¼, ¼, ¼) and 0.01 eV of Gaussian smearing. A learned potential proposed each route, and r²SCAN and HSE06 each relaxed its ends and its elastic band, unless a member's note says otherwise. The other hybrids are single points on HSE06's path, and the other functionals on r²SCAN's. Each member has its own lowest route, so the partner atoms can differ, as well as what the series changes. A route has a start and an end. Each is this route's own local minimum, with the reactants or the products side by side, and their lowest form can lie well under it. Against 10 measured activation energies of H₂'s reaction with dangling bonds and of the H's loss, with zero-point terms, HSE06 was 0.35 eV off on average (16% of their size). That missed our marks, but beat predicting no change between like cases. The others' mean misses were: HISS 0.36 eV (17%), r²SCAN 0.39 eV (18%). At the Si and Ge of a channel, its barriers counted from H₂ in the gas were on average 0.33 eV too low (21%), and its energies to free an H atom 0.48 eV too high (18%). Some of the measured barriers count from H₂ dissolved in the oxide, which could move that first error by 0.1 eV (6%) either way. Those are all in Si, SiGe, SiC or SiO₂, and no other material's, passivant's or step's energy was checked. On SiO₂ on relaxed Si₀.₂₅Ge₀.₇₅(001): The alloy's order has two planes of pure Ge and two of half Ge in turn, which a trend with depth will follow."}, {"for": ["+1"], "about": "Plane-wave PAW DFT, with waves that fade out about a cutoff of 510 eV and end at 561, the one k-point (¼, ¼, ¼) and 0.01 eV of Gaussian smearing. A learned potential proposed each route, and r²SCAN and HSE06 each relaxed its ends and its elastic band, unless a member's note says otherwise. The other hybrids are single points on HSE06's path, and the other functionals on r²SCAN's. Each member has its own lowest route, so the partner atoms can differ, as well as what the series changes. A route has a start and an end. Each is this route's own local minimum, with the reactants or the products side by side, and their lowest form can lie well under it. Against 10 measured activation energies of H₂'s reaction with dangling bonds and of the H's loss, with zero-point terms, HSE06 was 0.35 eV off on average (16% of their size). That missed our marks, but beat predicting no change between like cases. The others' mean misses were: HISS 0.36 eV (17%), r²SCAN 0.39 eV (18%). At the Si and Ge of a channel, its barriers counted from H₂ in the gas were on average 0.33 eV too low (21%), and its energies to free an H atom 0.48 eV too high (18%). Some of the measured barriers count from H₂ dissolved in the oxide, which could move that first error by 0.1 eV (6%) either way. Those are all in Si, SiGe, SiC or SiO₂, and no other material's, passivant's or step's energy was checked. For SiO₂ on relaxed Si₀.₂₅Ge₀.₇₅(001), the HSE06 barrier for electrons from Si₀.₂₅Ge₀.₇₅ into amorphous SiO₂, as a mean over its interfaces, is 0.81 eV (26%) under one laboratory's measurement. On SiO₂ on relaxed Si₀.₂₅Ge₀.₇₅(001): The alloy's order has two planes of pure Ge and two of half Ge in turn, which a trend with depth will follow."}], "members": [{"member": "no added charge", "note": "It breaks Si2–Ge12 and Ge3–H213. It forms Si2–H213 and Ge12–H213. In HSE06 the path passes a well of at least 0.21 eV, so it is more than one step, and only one of its tops was climbed. In r²SCAN the path passes a well of at least 0.32 eV, so it is more than one step, and only one of its tops was climbed.", "HSE06": 0.72, "HISS": 0.82, "r²SCAN": 0.71, "RPBE": 0.6}, {"member": "+1", "note": "It breaks Si2–Ge12 and Ge3–H213. It forms Si2–H213 and Ge12–H213. In r²SCAN the path passes a well of at least 0.29 eV, so it is more than one step, and only one of its tops was climbed. The hybrids' values are single points on r²SCAN's path. In HSE06, HISS and r²SCAN throughout the step a carrier stays in the stack's own bands, or on atoms further from the site, so the reacting atoms have another charge than the cell's, and the energies have no correction.", "HSE06": 0.69, "HISS": 0.79, "r²SCAN": 0.69}], "agreement": {"margin": 0.05, "all methods": {"on_each_member's_sign": {"agree": 2, "disagree": 0}, "on_each_pair's_order": {"agree": 0, "disagree": 0, "too_close_to_tell": 1}}, "HISS against HSE06": {"on_each_member's_sign": {"agree": 2, "disagree": 0}, "on_each_pair's_order": {"agree": 0, "disagree": 0, "too_close_to_tell": 1}, "mean_difference": 0.1, "mean_absolute_difference_as_percent_of_the_mean_size": 14.2, "mean_absolute_difference_in_changes_between_members_as_percent_of_their_mean_size": null}, "r²SCAN against HSE06": {"on_each_member's_sign": {"agree": 2, "disagree": 0}, "on_each_pair's_order": {"agree": 0, "disagree": 0, "too_close_to_tell": 1}, "mean_difference": -0.005, "mean_absolute_difference_as_percent_of_the_mean_size": 0.7, "mean_absolute_difference_in_changes_between_members_as_percent_of_their_mean_size": null}}}, {"quantity": "the reaction energy, in eV", "methods_and_checks": [{"for": ["no added charge"], "about": "Plane-wave PAW DFT, with waves that fade out about a cutoff of 510 eV and end at 561, the one k-point (¼, ¼, ¼) and 0.01 eV of Gaussian smearing. A learned potential proposed each route, and r²SCAN and HSE06 each relaxed its ends and its elastic band, unless a member's note says otherwise. The other hybrids are single points on HSE06's path, and the other functionals on r²SCAN's. Each member has its own lowest route, so the partner atoms can differ, as well as what the series changes. A route has a start and an end. Each is this route's own local minimum, with the reactants or the products side by side, and their lowest form can lie well under it. Against 10 measured activation energies of H₂'s reaction with dangling bonds and of the H's loss, with zero-point terms, HSE06 was 0.35 eV off on average (16% of their size). That missed our marks, but beat predicting no change between like cases. The others' mean misses were: HISS 0.36 eV (17%), r²SCAN 0.39 eV (18%). At the Si and Ge of a channel, its barriers counted from H₂ in the gas were on average 0.33 eV too low (21%), and its energies to free an H atom 0.48 eV too high (18%). Some of the measured barriers count from H₂ dissolved in the oxide, which could move that first error by 0.1 eV (6%) either way. Those are all in Si, SiGe, SiC or SiO₂, and no other material's, passivant's or step's energy was checked. On SiO₂ on relaxed Si₀.₂₅Ge₀.₇₅(001): The alloy's order has two planes of pure Ge and two of half Ge in turn, which a trend with depth will follow."}, {"for": ["+1"], "about": "Plane-wave PAW DFT, with waves that fade out about a cutoff of 510 eV and end at 561, the one k-point (¼, ¼, ¼) and 0.01 eV of Gaussian smearing. A learned potential proposed each route, and r²SCAN and HSE06 each relaxed its ends and its elastic band, unless a member's note says otherwise. The other hybrids are single points on HSE06's path, and the other functionals on r²SCAN's. Each member has its own lowest route, so the partner atoms can differ, as well as what the series changes. A route has a start and an end. Each is this route's own local minimum, with the reactants or the products side by side, and their lowest form can lie well under it. Against 10 measured activation energies of H₂'s reaction with dangling bonds and of the H's loss, with zero-point terms, HSE06 was 0.35 eV off on average (16% of their size). That missed our marks, but beat predicting no change between like cases. The others' mean misses were: HISS 0.36 eV (17%), r²SCAN 0.39 eV (18%). At the Si and Ge of a channel, its barriers counted from H₂ in the gas were on average 0.33 eV too low (21%), and its energies to free an H atom 0.48 eV too high (18%). Some of the measured barriers count from H₂ dissolved in the oxide, which could move that first error by 0.1 eV (6%) either way. Those are all in Si, SiGe, SiC or SiO₂, and no other material's, passivant's or step's energy was checked. For SiO₂ on relaxed Si₀.₂₅Ge₀.₇₅(001), the HSE06 barrier for electrons from Si₀.₂₅Ge₀.₇₅ into amorphous SiO₂, as a mean over its interfaces, is 0.81 eV (26%) under one laboratory's measurement. On SiO₂ on relaxed Si₀.₂₅Ge₀.₇₅(001): The alloy's order has two planes of pure Ge and two of half Ge in turn, which a trend with depth will follow."}], "members": [{"member": "no added charge", "note": "It breaks Si2–Ge12 and Ge3–H213. It forms Si2–H213 and Ge12–H213. In HSE06 the path passes a well of at least 0.21 eV, so it is more than one step, and only one of its tops was climbed. In r²SCAN the path passes a well of at least 0.32 eV, so it is more than one step, and only one of its tops was climbed.", "HSE06": 1.4, "HISS": 1.57, "r²SCAN": 1.33, "RPBE": 1.19}, {"member": "+1", "note": "It breaks Si2–Ge12 and Ge3–H213. It forms Si2–H213 and Ge12–H213. In r²SCAN the path passes a well of at least 0.29 eV, so it is more than one step, and only one of its tops was climbed. The hybrids' values are single points on r²SCAN's path. In HSE06, HISS and r²SCAN throughout the step a carrier stays in the stack's own bands, or on atoms further from the site, so the reacting atoms have another charge than the cell's, and the energies have no correction.", "HSE06": 1.44, "HISS": 1.6, "r²SCAN": 1.37}], "agreement": {"margin": 0.05, "all methods": {"on_each_member's_sign": {"agree": 2, "disagree": 0}, "on_each_pair's_order": {"agree": 0, "disagree": 0, "too_close_to_tell": 1}}, "HISS against HSE06": {"on_each_member's_sign": {"agree": 2, "disagree": 0}, "on_each_pair's_order": {"agree": 0, "disagree": 0, "too_close_to_tell": 1}, "mean_difference": 0.165, "mean_absolute_difference_as_percent_of_the_mean_size": 11.6, "mean_absolute_difference_in_changes_between_members_as_percent_of_their_mean_size": null}, "r²SCAN against HSE06": {"on_each_member's_sign": {"agree": 2, "disagree": 0}, "on_each_pair's_order": {"agree": 0, "disagree": 0, "too_close_to_tell": 1}, "mean_difference": -0.07, "mean_absolute_difference_as_percent_of_the_mean_size": 4.9, "mean_absolute_difference_in_changes_between_members_as_percent_of_their_mean_size": null}}}]}